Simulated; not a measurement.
{"formula": "Co2ZnGa", "space_group": "I4/mmm", "property": "plasma frequency and Fermi velocity", "method": {"name": "r²SCAN", "program": "The DFT code and BoltzTraP2 26.3.1", "known_error": "In our tests on 28 metals, its plasma frequencies missed the measured ones by 13% in the median and were mostly too high, most of all in the magnets Fe and FeSn, at 1.7 and 2.6 times the measured."}, "notes": ["BoltzTraP2 interpolated the bands from 220 irreducible k-points. The sums over the Fermi surface are at 300 K, without spin–orbit coupling. The plasma frequency is Drude's, unscreened. All electrons are taken to have one mean free path λ, which isn't calculated. Correlations that make electrons heavier are left out.", "These are the figures of the magnetic order that is given, and can change much with that order.", "The remaining notes are on the crystal's structure and ground state.", "r²SCAN puts the magnetic metals Cr, Fe and Co too low in energy beside many of their compounds, so one that has been made can seem unstable, most of all where that element is among its competing phases.", "r²SCAN can give a metal moments that are too large, or that the real one lacks, and can choose the wrong order."], "caution": "The crystal's structure or ground state is in some doubt; see the notes after the results.", "structure": {"cell": {"a": 3.971, "c": 5.958}, "sites": [["Co", "4d", 0, 0.5, 0.25], ["Zn", "2a", 0, 0, 0], ["Ga", "2b", 0, 0, 0.5]], "relaxed_in": "r²SCAN", "starting_structure": "a calculated one from the Open Quantum Materials Database"}, "values": {"plasma_frequency_eV": 4.0, "rms_fermi_velocity_1e5_m_per_s": 3.69, "resistivity_times_mean_free_path_1e-16_ohm_m2": 11.9, "lowest_plasma_frequency_eV": 3.6, "highest_plasma_frequency_eV": 4.18, "resistivity_times_mean_free_path_along_best_axis_1e-16_ohm_m2": 10.4, "resistivity_times_mean_free_path_along_worst_axis_1e-16_ohm_m2": 16.2}, "ground_state": {"method": "r²SCAN", "program": "dft", "energy_above_hull_meV_per_atom": 49, "magnetic_order": "antiferromagnetic"}, "notes_on_the_results": {"notes": ["The plasma frequency is 4.18 eV in the ab plane and 3.60 along c, with a root mean square of 4.00. On their own k-mesh, these sums have 0.53 states per eV and atom at the Fermi level.", "The resistivity times λ is 10.4 × 10⁻¹⁶ Ω m² in the ab plane and 16.2 along c, with a harmonic mean of 11.9.", "The remaining notes are on the crystal's structure and ground state.", "The crystal's relaxation began in space group Fm-3m with 4 atoms in the primitive cell, and didn't keep that symmetry.", "Against the structure on which the magnetic orders were first compared, the lowest one's relaxation strains the crystal by up to 4.9%."]}, "run_times": {"this_property": ["r²SCAN single point with band energies, 3 runs (8 atoms, 2,916 k-points, spin-polarised): from 20 s (bands at 90 k-points) to 24 s (bands at 320 k-points) on 16 vCPUs (AMD EPYC), summing to 68 s.", "BoltzTraP2, band interpolation and Boltzmann transport, 2 runs (8 atoms, 12 bands): 11 s (220 irreducible k-points) and 12 s (90 irreducible k-points) on 4 vCPUs (AMD EPYC).", "Together these used 20 vCPU-minutes."]}}